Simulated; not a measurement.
{"formula": "CaGeO3", "space_group": "P-1", "property": "point defect", "of": {"defect": "Li on Ca's site", "site": ["Ca", "2i", 0.2821, 0.8932, 0.8681]}, "method": {"name": "r²SCAN supercell at one k-point, searched from several starting structures in PBEsol, corrected for its size, and set against HSE06's band edges", "program": "VASP 6.6.1, with our DFT code for the band edges and the permittivity, and pydefect 0.10.1 for the correction", "known_error": "Twenty-four acceptors' levels were 0.26 eV from measured ones on average, and mostly too deep, and localised holes were up to 0.8 eV too deep; formation energies were 0.5 eV off for Schottky and Frenkel pairs, nearly all in halides, and a like calculation of neutral oxygen vacancies was 0.8 eV off."}, "notes": ["This Li has no valence electron left to give once the defect's charge is −1, so at +1 the further holes are on the host's atoms. Only the nearest neighbours are listed, so longer bonds may be left out. HSE06 often makes so wide a gap too narrow, by a few tenths of an eV or, in the widest, by over 2 eV, so levels may lie further from one edge or both than is given, and one just inside the true gap may be missed. The edges' error also passes into the formation energies of charged states, and of those with a shallow or localised carrier.", "The remaining notes are on the crystal's structure and ground state.", "A crystal with this formula and space group has been made, but this one began from another, predicted structure, and needn't have the same arrangement of atoms.", "The gap in r²SCAN is typically 20 to 30% too narrow, by our tests."], "caution": "Some of these results are doubtful; see the notes after them.", "structure": {"cell": {"a": 6.835, "b": 6.846, "c": 9.399, "alpha": 84.84, "beta": 70.65, "gamma": 77.32}, "sites": [["Ca", "2i", 0.0652, 0.4325, 0.1678], ["Ca", "2i", 0.2436, 0.2746, 0.4924], ["Ca", "2i", 0.2821, 0.8932, 0.8681], ["Ge", "2i", 0.1505, 0.9091, 0.2162], ["Ge", "2i", 0.2781, 0.7748, 0.4965], ["Ge", "2i", 0.4786, 0.4427, 0.8093], ["O", "2i", 0.0288, 0.2451, 0.7408], ["O", "2i", 0.0905, 0.1015, 0.0964], ["O", "2i", 0.0947, 0.6247, 0.5651], ["O", "2i", 0.1984, 0.9793, 0.3776], ["O", "2i", 0.2246, 0.5455, 0.9171], ["O", "2i", 0.3617, 0.8837, 0.6165], ["O", "2i", 0.3737, 0.3717, 0.2286], ["O", "2i", 0.4096, 0.7788, 0.104], ["O", "2i", 0.4803, 0.358, 0.634]], "relaxed_in": "r²SCAN", "starting_structure": "a calculated one from the Alexandria database"}, "values": {"host_band_gap_eV": 5.22, "stable_charges": [1, 0, -1], "transition_levels": [{"charges": "+1/0", "above_valence_band_eV": null, "below_conduction_band_eV": null}, {"charges": "0/-1", "above_valence_band_eV": 1.68, "below_conduction_band_eV": 3.54, "kind": "hole localised at the defect"}], "formation_energy_with_fermi_level_at_valence_band_top_eV": {"+1": 1.52, "0": 1.82, "-1": 3.51}, "formation_energy_with_fermi_level_in_mid_gap_eV": 0.9, "growth_for_these_energies": {"favours_the_defect": "most", "chemical_potentials_from_elements_at_0_K_eV": {"Li": -3.01, "Ca": -5.89}, "in_equilibrium_with": ["the phases into which the crystal would decompose, in its place", "O₂ gas at 1000 K and 1 bar", "solid Ca₂GeO₄ from the Materials Project", "solid Li₂GeO₃ from the Materials Project"]}, "unpaired_electrons": {"+1": 0, "0": 1, "-1": 0}, "capture_of_a_carrier": {"charge_before": 0, "captures": "electron", "zero_phonon_line_eV": 3.54, "relaxation_energy_eV": 1.7, "mean_phonon_energy_meV": 51, "huang_rhys_factor": 33.3, "classical_barrier_to_nonradiative_capture_eV": 0.5, "emission_peak_if_radiative_eV": 1.84, "emission_width_at_300_K_eV": 0.8}}, "ground_state": {"method": "r²SCAN", "program": "our DFT code", "energy_above_hull_meV_per_atom": 21, "magnetic_order": "none"}, "notes_on_the_results": {"notes": ["Charges from +3 to −1 were calculated, in a supercell of 90 atoms whose images lie 10.7 Å apart. There, at one mean-value k-point, away from Γ, VASP relaxed 16 defect structures with PBEsol, and then, with r²SCAN, the best at each charge that the defect held. A relaxation stops, often at its first step in the second functional, once it is predicted to gain under 4 meV more in the first or 8 meV in the second, and that gain is counted. One that runs out of steps may have up to 50 meV left. The size correction (after Kumagai and Oba) uses a static permittivity of 8.3 to 14.5 by axis. Of three sites it is on the one that is lowest at a charge of −1, by 0.45 and 0.54 eV in PBEsol. Its other charges were started only there, and on another site its levels may differ.", "Aligned by the mean electrostatic potential, HSE06's valence-band top lies 0.78 eV below r²SCAN's, and its conduction-band bottom 0.32 eV above r²SCAN's, whose gap is 4.13 eV with the supercell's settings. Unless it is said below, a deep level stays put while those edges move, so its depth changes by that edge's shift.", "The level (+1/0) isn't settled, since if the localised hole comes out too deep, it comes out too near the valence band. The crossing (+1/−1) doesn't depend on that, and lies 0.99 eV above the valence-band top. At the level (0/−1) the hole is localised on a pair of O that were 3.18 Å apart. Its energy is taken from the orbital that it empties, in the distorted cell with that orbital filled, since r²SCAN would spread it out, and moves with the valence-band top from r²SCAN to HSE06.", "At a charge of −1, it has 3 O at 1.94 to 2.09 Å, where Ca had 6 O at 2.25 to 2.64 Å (of which 3 O are now 2.91 to 3.06 Å away), and lies 0.7 Å off the site. At a charge of +1, it has 4 O at 1.94 to 2.20 Å, where Ca had 6 O at 2.25 to 2.64 Å (of which 2 O are now 2.79 to 2.89 Å away), and lies 0.7 Å off the site, and one O atom has moved 1.0 Å off its site, and two O have formed a bond of 1.52 Å. At a charge of 0 the defect has the localised hole. It is shared by two O, which close from 3.18 to 2.37 Å and hold 50% and 38% of its orbital.", "These energies put the crystal 12 meV per atom above its competing phases of other formulas, which is within the functional's error, so it is taken as level with them, which narrows the chemical potentials' range or fixes them.", "At a charge of 0 the defect can capture an electron from the conduction-band bottom, which frees 3.54 eV. The atoms then move, by 5.4 amu^½ Å in mass-weighted distance, and give 1.70 eV to phonons, so the emission peaks at 1.84 eV. Of that relaxation, 0.37 eV is the correction for the cell's size, mostly for the ions' polarisation beyond it. The motion and its forces are only those within the cell. By the forces that set off that motion, the phonons' mean energy is 51 meV, and so the Huang–Rhys factor is 33. That makes the band 0.69 eV wide at half its height in the cold, and 0.80 eV at 300 K. The two states' parabolas cross 0.50 eV up, which is the classical barrier to capture without light. Any error in HSE06's gap passes into these energies. Stiff modes rule the phonons' mean energy, so the Huang–Rhys factor is a lower bound. The electron is taken from its band's edge, though by this method it first traps itself in this crystal, by 0.34 eV, which would lower the zero-phonon line by as much. In our tests in GaN, this method's emission peaks were 0.15 to 0.9 eV too low.", "By this method a hole also traps itself in the perfect crystal, by 1.03 eV, so no more than the rest of its depth binds it to the defect.", "These numbers aren't settled, and are only for information. Counted from the valence-band top, the runs put the level (+1/0) at 0.30 eV.", "O₂ is taken as no richer than at 1000 K and 1 bar, and all else is at 0 K. With the Fermi level less than 1.71 eV below the conduction-band bottom its energy is below zero, so it would form until it had pushed the Fermi level back.", "The remaining notes are on the crystal's structure and ground state.", "The crystal lies 21 meV per atom above another structure of this formula, one from the Materials Project in space group I4_1/a."]}, "run_times": {"this_property": ["Our DFT code, r²SCAN single point (30 atoms, 24 k-points): 34 s on 4 vCPUs (Intel Xeon).", "Our DFT code, HSE06 single point with band energies (30 atoms, 18 k-points, bands at 3 k-points): 4.2 min on 16 vCPUs (Intel Xeon).", "Our DFT code, r²SCAN single point with band energies (30 atoms, 60 k-points, bands at 4 k-points): 9 s on 16 vCPUs (AMD EPYC).", "Our DFT code, r²SCAN DFPT Γ-point phonons, permittivity and Born charges with their ground state (30 atoms, 24 k-points, further k-points of its own for the field's response): 79 s on 16 vCPUs (AMD EPYC).", "pydefect, finite-size charge corrections, 24 runs: 2 to 4 s each on 4 vCPUs (AMD EPYC), summing to 58 s.", "Its runs, timed or not, include those on the perfect crystal, and any on an element, but not those behind its hull of competing phases."]}}